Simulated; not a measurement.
{"formula": "LiCu2O2", "space_group": "Pnma", "property": "band gap", "method": {"name": "HSE06, without phonons or spin–orbit coupling", "program": "dft", "known_error": "In our tests on nine magnetic oxides of copper, HSE06's gap was always wider than the measured one, by 1.4 eV on average."}, "notes": ["Whether the gap is direct is judged in the zone of the magnetic cell, which is twice as large as the crystal's primitive cell and folds its bands.", "The remaining notes are on the crystal's structure and ground state.", "r²SCAN can choose the wrong magnetic order, or give one to a crystal that really has none."], "structure": {"cell": {"a": 5.672, "b": 2.845, "c": 12.394}, "sites": [["Li", "4c", 0.1303, 0.25, 0.0721], ["Cu", "4c", 0.123, 0.25, 0.4018], ["Cu", "4c", 0.1226, 0.25, 0.7564], ["O", "4c", 0.1153, 0.25, 0.6074], ["O", "4c", 0.1354, 0.25, 0.9066]], "relaxed_in": "r²SCAN", "starting_structure": "a calculated one from the Materials Project"}, "values": {"band_gap_eV": 2.37, "gap_type": "indirect", "least_direct_gap_eV": 2.56, "sizes_of_the_largest_moments_within_atomic_spheres_μB": {"Cu": 0.7, "O": 0.15}}, "measured": ["Measured: ordered moment 0.85 μB (orthorhombic, for Cu, NMR and neutron diffraction).", "Measured: ordered moment 0.85 μB (for Cu, give or take 0.15, the largest in an elliptical helix, the least 0.45 μB, at 12 K, by NMR and neutron diffraction, on a single crystal)."], "ground_state": {"method": "r²SCAN", "program": "dft", "energy_above_hull_meV_per_atom": 0, "band_gap_eV": 0.74, "magnetic_order": "antiferromagnetic"}, "run_times": {"this_property": ["HSE06 single point with band energies (40 atoms, 24 k-points, bands at 8 k-points, spin-polarised): 1.8 min on 32 vCPUs (AMD EPYC)."]}}